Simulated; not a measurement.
{"formula": "Sr3Ru2Ge7", "space_group": "Cmmm", "property": "electric field gradients and quadrupole couplings", "method": {"name": "r²SCAN", "program": "dft", "known_error": "In our tests on 74 crystals, 83 quadrupole couplings of various elements lay typically 10% from the measured ones, and within 25% four times in five, though small ones can be far off."}, "notes": ["The gradients are for atoms at rest. Vzz is the tensor's principal value of largest size. A coupling is the size of eQVzz/h, for the isotope's tabulated quadrupole moment Q (Stone, IAEA, INDC(NDS)-0833, 2021). A site's number counts its element's sites in the structure's order."], "caution": "Some of these results are doubtful; see the notes after them.", "values": {"sites": {"Sr1": {"Vzz_1e21_V_per_m2": -3.31, "asymmetry": 0.91, "isotope": "87Sr", "quadrupole_coupling_size_MHz": 24.4, "highest_NQR_line_MHz": 3.78}, "Sr2": {"Vzz_1e21_V_per_m2": 1.99, "asymmetry": 0.28, "isotope": "87Sr", "quadrupole_coupling_size_MHz": 14.6, "highest_NQR_line_MHz": 2.43}, "Ru": {"Vzz_1e21_V_per_m2": -3.23, "asymmetry": 0.11, "isotope": "101Ru", "quadrupole_coupling_size_MHz": 35.9, "highest_NQR_line_MHz": 10.7}, "Ge1": {"Vzz_1e21_V_per_m2": 6.46, "asymmetry": 0.17, "Vzz_axis": "along b", "isotope": "73Ge", "quadrupole_coupling_size_MHz": 30.6, "highest_NQR_line_MHz": 5.09}, "Ge2": {"Vzz_1e21_V_per_m2": 10.6, "asymmetry": 0.3, "Vzz_axis": "along a", "isotope": "73Ge", "quadrupole_coupling_size_MHz": 50.4, "highest_NQR_line_MHz": 8.35}, "Ge3": {"Vzz_1e21_V_per_m2": 22.6, "asymmetry": 0.23, "Vzz_axis": "along c", "isotope": "73Ge", "quadrupole_coupling_size_MHz": 107, "highest_NQR_line_MHz": 17.8}, "Ge4": {"Vzz_1e21_V_per_m2": 17.1, "asymmetry": 0.44, "Vzz_axis": "along a", "isotope": "73Ge", "quadrupole_coupling_size_MHz": 81.1, "highest_NQR_line_MHz": 13.3}}}, "structure": {"cell": {"a": 4.343, "b": 26.228, "c": 4.544}, "sites": [["Sr", "2a", 0, 0, 0], ["Sr", "4j", 0, 0.3167, 0.5], ["Ru", "4i", 0, 0.1268, 0], ["Ge", "2c", 0.5, 0, 0.5], ["Ge", "4i", 0, 0.2201, 0], ["Ge", "4i", 0, 0.4142, 0], ["Ge", "4j", 0, 0.0871, 0.5]], "relaxed_in": "r²SCAN", "starting_structure": "a calculated one from the Alexandria database"}, "ground_state": {"method": "r²SCAN", "program": "dft", "energy_above_hull_meV_per_atom": 139, "magnetic_order": "none"}, "notes_on_the_results": {"notes": ["By Löwdin's projections, Ge2's p orbital along the axis of Vzz holds 0.81 electrons, and the two across it 1.00 each on average; Ge3's p orbital along the axis of Vzz holds 0.64 electrons, and the two across it 0.94 each on average; Ge4's p orbital along the axis of Vzz holds 0.71 electrons, and the two across it 0.94 each on average. These counts move charge from anions to cations, so they compare only between sites with like neighbours, and to about 0.03 electron. In our tests such counts followed large changes of a gradient, but not always those of about 10%.", "At Sr1, Sr2 and Ru, a coarser mesh of k-points may change the gradient by up to a quarter, or by 0.04 × 10²¹ V/m² where it is small.", "Where the asymmetry is near 1, Vzz's sign and axis say little."]}, "run_times": {"this_property": ["r²SCAN single point with electric field gradients, 2 runs (12 atoms): 13 s (720 k-points) and 20 s (432 k-points) on 16 vCPUs.", "r²SCAN single point (12 atoms, 432 k-points): 10 s on 16 vCPUs (AMD EPYC).", "Together these used 11 vCPU-minutes."]}}